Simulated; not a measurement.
{"formula": "Mg2ZnN2", "space_group": "I4/mmm", "property": "electronic permittivity and Born charges", "method": {"name": "HSE06 perturbation theory, with the ions held, on the structure from r²SCAN", "program": "dft", "known_error": "In our tests of HSE06 on 19 crystals without moments, the electronic permittivity was typically 2% from the measured one, and at worst 35% too low."}, "notes": ["The indices and the reflectance, at normal incidence, hold well below the gap and above the vibrations, and the polarisability is by Clausius and Mossotti's relation. A single permittivity is a mean over directions, and the single index and the reflectance follow from the mean electronic permittivity. The principal indices are listed lowest first, and the birefringence is their spread.", "Tensors have x along a and y in the plane of a and b, and a Born tensor is that of the atom at its site's listed position, with a row for each direction of the field.", "The structure's stability wasn't tested in HSE06."], "caution": "Some of these results are doubtful; see the notes after them.", "values": {"electronic_permittivity": 5.67, "refractive_index": 2.38, "principal_refractive_indices": [2.281, 2.281, 2.572], "birefringence": 0.292, "reflectance_below_the_gap": 0.167, "electronic_polarisability_Å3_per_formula_unit": 8.63, "electronic_permittivity_tensor": [[5.2, 0, 0], [0, 5.2, 0], [0, 0, 6.62]], "born_charges_e": [{"site": "Mg", "mean": 2.05, "tensor": [[2.09, 0, 0], [0, 2.09, 0], [0, 0, 1.97]]}, {"site": "Zn", "mean": 1.08, "tensor": [[0.51, 0, 0], [0, 0.51, 0], [0, 0, 2.23]]}, {"site": "N", "mean": -2.59, "tensor": [[-2.34, 0, 0], [0, -2.34, 0], [0, 0, -3.09]]}]}, "structure": {"cell": {"a": 3.128, "c": 12.132}, "sites": [["Mg", "4e", 0, 0, 0.3277], ["Zn", "2a", 0, 0, 0], ["N", "4e", 0, 0, 0.1504]], "relaxed_in": "r²SCAN", "starting_structure": "a calculated one, made by putting other elements into a structure from the Materials Project or the Crystallography Open Database and relaxing it with the learned potential PET-OMat"}, "ground_state": {"method": "r²SCAN", "program": "dft", "energy_above_hull_meV_per_atom": 62, "magnetic_order": "none"}, "notes_on_the_results": {"notes": ["Where the gap without exact exchange is narrow or closed, as it is here, HSE06's electronic permittivity can be far off.", "The remaining notes are on the crystal's structure and ground state.", "The crystal lies 62 meV per atom above another structure of this formula, one from our own calculations in space group I4/mmm too but with its atoms arranged differently.", "At its size, the gap in r²SCAN is typically 20 to 40% too narrow, by our tests, and can be under half the real one."]}, "run_times": {"this_property": ["HSE06 single point (5 atoms, 147 k-points): 4 s on 16 vCPUs (AMD EPYC).", "HSE06 DFPT permittivity and Born charges with their ground state, 2 runs (5 atoms): 3.3 min (147 k-points) and 27 min (512 k-points) on 16 vCPUs (AMD EPYC).", "Together these used 8.1 vCPU-hours."]}}